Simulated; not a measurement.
{"formula": "Ag2CrO4", "space_group": "Fd-3m", "property": "lattice thermal conductivity", "of": {"temperature_K": 600}, "method": {"name": "the phonons' Boltzmann equation with three-phonon, four-phonon and isotope scattering, and wave-like tunnelling between branches, on forces from r²SCAN", "program": "The DFT code, phono3py 4.13 and FourPhonon 1.3, with our own scripts for the force constants", "known_error": "In our tests near 300 K, some in PBEsol, crystals that were too anharmonic for this method or had imaginary modes came out at 0.3 to 4 times the measured value."}, "notes": ["The crystal is taken as perfectly ordered, and any mixing of its elements on one kind of site, as in a solid solution, would usually lower the conductivity, and greatly if their masses differ widely.", "Wavevectors q are in the reciprocal axes of the conventional cell.", "The remaining notes are on the crystal's structure and ground state.", "The gap in r²SCAN is typically 20 to 30% too narrow, by our tests."], "caution": "Some of these results are doubtful; see the notes after them.", "values": {"conductivity_W_per_m_K": null}, "structure": {"origin_choice": 2, "cell": {"a": 8.991}, "sites": [["Ag", "16c", 0, 0, 0], ["Cr", "8b", 0.375, 0.375, 0.375], ["O", "32e", 0.2686, 0.2686, 0.2686]], "relaxed_in": "r²SCAN", "starting_structure": "a guess, made by putting other elements into another crystal's structure, and relaxing or resizing it with learned potentials"}, "ground_state": {"method": "r²SCAN", "program": "dft", "energy_above_hull_meV_per_atom": 0, "magnetic_order": "none"}, "notes_on_the_results": {"notes": ["The conductivity isn't settled, since at 600 K the calculated widths of its phonons are on average 18.8% of their frequencies, counting none as over 100%, and we trust this perturbation theory only up to 8%. Without four-phonon scattering, whose calculated rates are unsure once they are so high, the mean width would be 11.6%. The fitted force constants give no imaginary phonon.", "The solution itself came to 0.84 W/(m K), as a mean over directions. That and the figures below may be far off, and count as no values. In our tests, crystals that were too anharmonic mostly came out at 0.4 to 0.9 times their measured conductivities, but CuI at 4 times. The force constants were fitted to the forces in 44 randomly displaced supercells, with Born charges found by perturbation theory with r²SCAN.", "The heat capacity is 2.96 MJ/(m³ K). In displacements as large as classical thermal motion's, the cubic forces are 24% of the harmonic ones. The strongest bonds set that figure, which says little of a loosely held atom. Over all the modes, most of which carry little heat, the phonons' widths are on average 18.8% of their frequencies, and would be 11.6% without four-phonon scattering. Four-phonon collisions make 42% of the scattering of those that carry the heat.", "Half of the heat is carried by phonons below 61 cm⁻¹, and nine tenths below 375, in a spectrum that reaches 899 and whose widest gap runs from 388 to 808. Half is carried by free paths of over 0.56 nm, in modes that hold 6.3% of the heat capacity. Half is carried by phonons that are faster than 1.4 km/s, and half by those that live longer than 0.48 ps. These medians follow whichever modes still carry the heat, so more scattering can raise them.", "By frequency, in steps of 100 cm⁻¹ from zero, the shares of the heat are 65, 17, 0, 10, 0, 0, 0, 0 and 8%. By branch, counted from the lowest at each wavevector, the first 6 carry 12, 13, 21, 4, 2 and 2%, and the other 36 together 47%.", "These are the 8 modes with the largest shares of the heat on this mesh of 729 wavevectors, each with its number of equivalent wavevectors, its frequency, speed and lifetime, and their joint share: branch 3 at q = (1/9, 1/9, 1/9), ×8, 30 cm⁻¹, 4.0 km/s, 3.5 ps, 8.6%; branch 3 at q = (2/9, 0, 0), ×6, 35 cm⁻¹, 4.3 km/s, 2.0 ps, 4.0%; branch 3 at q = (2/9, 2/9, 0), ×12, 47 cm⁻¹, 3.3 km/s, 1.3 ps, 2.5%; branch 1 at q = (1/9, 1/9, 1/9), ×8, 11 cm⁻¹, 1.5 km/s, 5.8 ps, 2.1%; branch 2 at q = (1/9, 1/9, 1/9), ×8, 11 cm⁻¹, 1.5 km/s, 5.8 ps, 2.1%; branch 3 at q = (1/3, 1/9, 1/9), ×24, 55 cm⁻¹, 3.2 km/s, 0.59 ps, 2.0%; branch 2 at q = (1/3, 1/9, 1/9), ×24, 21 cm⁻¹, 1.5 km/s, 1.9 ps, 1.4%; branch 1 at q = (2/9, 0, 0), ×6, 13 cm⁻¹, 1.4 km/s, 6.5 ps, 1.3%. The modes nearest Γ also stand for the longer waves that the mesh misses, so their shares, and those of the lowest frequencies, depend on the mesh. The four-phonon rates are sampled at random, so the lifetime and share of a mode that is scattered mostly that way can be far off.", "It would be 32% higher without four-phonon scattering, the same with one isotope of each element, and 1% higher by relaxation times. Tunnelling between modes gives 65% of it, or 0.55 W/(m K), which is left out of the shares of the heat above. Our own correction for the longest sound waves, which phono3py's mesh samples poorly, gives 3% of the conductivity. In grains of 100 nm, whose walls scatter every phonon, it is 0.84 W/(m K), or 100% as much. That includes 0.55 W/(m K) of tunnelling, which was calculated again with the walls' scattering added to the modes' widths. Of the heat in those grains, tunnelling aside, half is carried below 64 cm⁻¹ and nine tenths below 377, and the lowest three branches carry 45%. Tunnelling isn't calculated again for the mean values without four-phonon scattering and with one isotope of each element, but is held at 0.55 W/(m K).", "By the fitted force constants, the lowest optical mode at Γ is 58 cm⁻¹, with 94% of its kinetic energy on Ag; and the lowest mode of the waves that double the cell, at X, is 34 cm⁻¹, moving the atoms mostly across the wavevector, with 77% of its kinetic energy on Ag and 14% on O. Under 40 cm⁻¹ the fit can be off by tens of cm⁻¹, and can hide a weak instability. A mode can be low because its atoms are heavy, so these shares needn't show which atom is held most loosely.", "At 600 K its phonons are strongly damped. Heat then also shifts their frequencies, which is left out, and can change the value by a third or more.", "A separate calculation of its harmonic spectrum, by frozen waves, found no imaginary mode at its own wavevectors."]}, "run_times": {"this_property": ["Drawing of randomly displaced supercells: 1 s on 4 vCPUs (Intel Xeon).", "r²SCAN single point, 40 runs: from 11 s (56 atoms, 12 k-points) to 58 s (70 atoms, 3×3×3 k-mesh) on 16 vCPUs (AMD EPYC), summing to 11 min.", "r²SCAN single point, 8 runs (42 atoms, 12 k-points): 16 to 29 s each on 4 vCPUs (AMD EPYC), summing to 3.4 min.", "r²SCAN DFPT permittivity and Born charges with their ground state (14 atoms, 5×5×5 k-mesh, further k-points of its own for the field's response): 14 s on 16 vCPUs (AMD EPYC).", "phono3py and FourPhonon, phonon Boltzmann transport with three-phonon scattering and randomly sampled four-phonon processes, after a fit of force constants to given forces (14 atoms, 729 three-phonon q-points): 89 s on 16 vCPUs (AMD EPYC).", "Together these used 3.7 vCPU-hours."]}}